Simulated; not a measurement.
{"material": "amorphous Si₈₂La₁₁Mg₇ oxynitride with 26% N", "family": "silicate, aluminate and oxynitride glasses", "design": {"Al": 0, "Mg": 7, "Sr": 0, "La": 11, "Y": 0, "Sc": 0, "Ta": 0, "Ti": 0, "nitrogen": 26}, "nominal_atomic_percent": {"Si": 30.84, "La": 4.14, "Mg": 2.63, "O": 46.17, "N": 16.22}, "method": "A learned potential (a NEP fitted to r²SCAN) cooled 16 melts of about 398 atoms from 4126 K at 7 K/ps in LAMMPS. Anions were kept from pairing in the melts, and any percentage of N in the name is of the anions. The densities and neighbours are the potential's, at 300 K, over the 16 that stayed amorphous. The mean coordination counts the anions around a cation, which lie within 3.2 Å of La, 2.7 Å of Mg and 2.1 Å of Si, or 0.1 Å more for nitrogen. The neighbours are counted in the same way. The rest are means over small cells, which the potential quenched faster. r²SCAN in the DFT code relaxed the atoms without spin, in a cell whose volume the potential had set, and HSE06 was run on the result. A gap lies between a cell's highest filled and lowest empty levels at Γ, so tail and defect states count. The formation energy is from the elements' crystals and O₂ and N₂ molecules, with no correction. The quench is many orders of magnitude faster than any real melt's, and the glass has no hydrogen or pores, so a deposited film may be denser or lighter. This composition may crystallise, unmix or lose nitrogen when it is really melted.", "check_against_measurements": {"summary": "This method's density was compared with 56 measurements on bulk silicate, aluminate and oxynitride glasses, of which 23 were new after the potential's last refit. It was 4% low on average and 11% low at worst, in the only glass with Ta, and a change between two glasses was off by 3.7% (root mean square). Only one glass had Ti, and every one with nitrogen also had Mg, Sr, Sc, Y or La. The number density is the same quantity over the known mean mass, so it has the same errors. No deposited film was compared, and nor was any gap, formation energy or coordination number.", "properties": {"density": {"bar": "met", "least_change_taken_as_resolved": "8%"}, "number density": {"bar": "met", "least_change_taken_as_resolved": "8%"}}}, "density_g_per_cm3": {"mean": 3.042, "standard_error": 0.015}, "atoms_per_nm3": {"mean": 74.13, "standard_error": 0.335}, "mean_coordination": {"mean": 4.348, "standard_error": 0.01}, "formation_energy_ev_per_atom": {"mean": -2.443, "standard_error": 0.011}, "r2scan_gap_ev": {"mean": 3.633, "standard_error": 0.107}, "hse06_gap_ev": {"mean": 4.741, "standard_error": 0.086}, "each_glass_density_g_per_cm3": [2.998, 3.094, 3.094, 3.14, 2.991, 2.973, 3.035, 3.053, 3.039, 3.075, 3.027, 2.99, 2.9, 3.065, 3.115, 3.082], "neighbours": {"La": {"O": {"number": 5.178, "distance_angstrom": 2.6}, "N": {"number": 1.591, "distance_angstrom": 2.673}}, "Mg": {"O": {"number": 3.506, "distance_angstrom": 2.111}, "N": {"number": 1.065, "distance_angstrom": 2.158}}, "Si": {"O": {"number": 2.643, "distance_angstrom": 1.642}, "N": {"number": 1.361, "distance_angstrom": 1.725}}}, "small_cells": {"asked": 6, "relaxed": 6, "with_hse06": 6, "whose_relaxation_ended_early": 0, "with_crystalline_order": 0}, "run_times": ["a learned potential's quench at 7 K/ps in LAMMPS, 4 melts to a run, 4 runs (396 to 399 atoms): 2,874 to 2,998 s each on 4 vCPUs (Intel Xeon).", "a learned potential's quench of 6 small cells in LAMMPS (80 atoms): 256 s on 4 vCPUs (AMD EPYC).", "r²SCAN relaxation, 6 runs (77 to 80 atoms): 23 to 107 s each on 16 vCPUs (AMD EPYC, Intel Xeon).", "r²SCAN single point, 6 runs (77 to 80 atoms): 6 to 19 s each on 16 vCPUs (AMD EPYC, Intel Xeon).", "HSE06 single point, 6 runs (77 to 80 atoms): 17 to 46 s each on 16 vCPUs (AMD EPYC, Intel Xeon)."]}